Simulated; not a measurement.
{"formula": "Y4CoRh", "space_group": "C2/c", "property": "relaxed structure and formation energy", "method": {"name": "r²SCAN", "program": "dft", "known_error": "On magnetic metals in our tests, it missed measured formation enthalpies by 0.08 eV per atom and volumes by 2% on average. Its competing phases and elements may have used any of our builds. Put on one zero, their energies agreed within 0.13 meV per atom in nine of ten, but about one magnetic run in fifty ended in another state."}, "notes": ["A learned potential took the relaxation's first steps, and DFT finished it. No distortion of lower symmetry was looked for, except any that an order of spins or orbitals brings, so the crystal may be unstable against one.", "The hull is built from a list of measured and predicted phases of these elements, in the same method. Most of those were relaxed by a learned potential and then loosely by DFT, which in a few left the potential's cell as it was.", "In our tests the cohesive energies of 22 transition metals missed by 0.4 eV per atom on average, and a compound carries its elements' errors in proportion.", "The states at the Fermi level are averaged over about 0.1 eV.", "A label such as Y1 counts that element's sites, in the structure's order.", "The formation energy is relative to hcp Y (ferromagnetic in r²SCAN, unlike the real metal; the moments lower that metal by about 40 meV per Y atom), ferromagnetic fcc Co (lower in r²SCAN than its usual form) and fcc Rh.", "Our list of phases has no other structure of this formula, so none was compared.", "r²SCAN puts the magnetic metals Cr, Fe and Co too low in energy beside many of their compounds, so one that has been made can seem unstable, most of all where that element is among its competing phases. In our tests, the formation energies of CoSb, Co₂P, Zr₂Co, HfCo₂, FeGe, FeSi and Cr₃Si lay about 0.1 to 0.2 eV per atom above measured ones, but those of Pt's alloys with Cr or Fe (CrPt₃, FePt, FePt₃ and Fe₃Pt) lay about as far below.", "r²SCAN can give a metal moments that are too large, or that the real one lacks, and can choose the wrong order."], "caution": "Some of these results are doubtful; see the notes after them.", "structure": {"cell": {"a": 8.943, "b": 12.911, "c": 6.29, "beta": 124.55}, "sites": [["Y", "8f", 0.129, 0.1752, 0.099], ["Y", "8f", 0.1996, 0.4376, 0.2622], ["Co", "4e", 0, 1.0003, 0.25], ["Rh", "4e", 0, 0.6383, 0.25]], "relaxed_in": "r²SCAN", "before_relaxation": {"source": "a calculated one from the Alexandria database", "space_group": "C2/c", "cell": {"a": 8.818, "b": 13.18, "c": 6.206, "beta": 124.63}, "sites": [["Y", "8f", 0.1307, 0.1797, 0.1038], ["Y", "8f", 0.2052, 0.4391, 0.2741], ["Co", "4e", 0, 0.9982, 0.25], ["Rh", "4e", 0, 0.638, 0.25]]}}, "values": {"formation_energy_eV_per_atom": -0.322, "energy_above_hull_meV_per_atom": 63, "cohesive_energy_eV_per_atom": 4.76, "band_gap_eV": 0.0, "states_at_fermi_level_per_eV_per_atom": 0.57, "unenhanced_sommerfeld_coefficient_mJ_per_K2_per_mol_of_atoms": 1.33, "density_g_per_cm3": 5.75, "volume_Å3_per_atom": 24.92, "magnetic_order": "ferrimagnetic", "kind_of_order_is_decided_in_this_method": false, "net_moment_μB_per_formula_unit": 0.18, "dimensions_of_bonding": 3, "is_polar": false, "nearest_neighbours_Å": {"Y–Co": 2.81, "Y–Rh": 2.83}, "neighbours": {"Y1": "2 Co at 2.90 and 2.93 Å, 2 Rh at 2.93 and 3.01 Å and 8 Y at 3.32 to 3.73 Å", "Y2": "2 Co at 2.81 and 2.85 Å, 2 Rh at 2.83 and 3.12 Å and 9 Y at 3.32 to 3.69 Å", "Co": "8 Y at 2.81 to 2.93 Å and 2 Co at 3.14 Å", "Rh": "8 Y at 2.83 to 3.12 Å"}, "lowest_mixture_of_other_formulas": [{"formula": "Y3Rh", "space_group": "Pnma", "share_of_atoms": 0.667, "formation_energy_eV_per_atom": -0.52, "structure_is_from": "the Materials Project"}, {"formula": "YCo", "space_group": "R-3m", "share_of_atoms": 0.333, "formation_energy_eV_per_atom": -0.116, "structure_is_from": "the Materials Project"}], "energy_above_that_mixture_meV_per_atom": 63}, "notes_on_the_results": {"notes": ["The magnetic order is undecided, since the lowest states are too close to rank with confidence."]}, "run_times": {"relaxation_and_ground_state": ["The learned potential PET-OMat, first guess at the structure, which DFT may not use (12 atoms): 8 s on 4 vCPUs (AMD EPYC).", "r²SCAN single point, 2 runs (12 atoms): 16 s (120 k-points, light settings) and 26 s (36 k-points, spin-polarised) on 4 vCPUs (AMD EPYC).", "r²SCAN single point, 14 runs (spin-polarised): from 18 s (12 atoms, 120 k-points, light settings) to 2.6 min (48 atoms, 80 k-points) on 16 vCPUs (AMD EPYC), summing to 13 min.", "r²SCAN relaxation, 3 runs (spin-polarised): from 52 s (12 atoms, 120 k-points, 8 steps) to 1.9 min (48 atoms, 30 k-points, 5 steps) on 16 vCPUs (AMD EPYC), summing to 3.8 min.", "r²SCAN single point with band energies (12 atoms, 320 k-points, bands at 233 k-points, spin-polarised): 63 s on 16 vCPUs (AMD EPYC).", "Together these used 4.8 vCPU-hours."]}}